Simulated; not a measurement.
{"formula": "AuAsOSe", "space_group": "P2_1", "property": "Mössbauer parameters", "of": {"nucleus": "197Au"}, "method": {"name": "r²SCAN", "program": "dft", "known_error": "Those of linear gold(I) were 11 to 38% too small, and those of square-planar gold(III) up to 1.9 mm/s off, most of all where the measured one is near zero."}, "notes": ["Spin–orbit coupling is left out, which can move the gradients at and beside Au. In our tests it moved some heavy elements' by next to nothing, and Bi's in Bi₂Se₃ by over half.", "The remaining notes are on the crystal's structure and ground state.", "In our tests on compounds of Rh, Ir, Pd, Pt or Au with oxygen or a halogen, the gap in r²SCAN was typically 30 to 50% narrower than HSE06's, which may itself be too wide.", "With spin–orbit coupling a gap in r²SCAN is usually too narrow, so it needn't be nearer the real one than the gap without."], "caution": "The crystal's structure or ground state is in some doubt; see the notes after the results.", "values": {"sites": {"Au1": {"isomer_shift_mm_per_s": null, "quadrupole_splitting_mm_per_s": -5.05, "Vzz_1e21_V_per_m2": -47.6, "asymmetry": 0.05, "Vzz_axis": "towards a neighbouring Se"}, "Au2": {"isomer_shift_mm_per_s": null, "quadrupole_splitting_mm_per_s": -4.16, "Vzz_1e21_V_per_m2": -39.2, "asymmetry": 0.02, "Vzz_axis": "towards a neighbouring Se"}}}, "structure": {"cell": {"a": 6.915, "b": 4.604, "c": 11.895, "beta": 98.19}, "sites": [["Au", "2a", 0.0568, 0, 0.1997], ["Au", "2a", 0.3457, 0.2112, 1], ["As", "2a", 0.1405, 0.6013, 0.4674], ["As", "2a", 0.4445, 0.3976, 0.6808], ["O", "2a", 0.0848, 0.2271, 0.4888], ["O", "2a", 0.2931, 0.6658, 0.601], ["Se", "2a", 0.2175, 0.1788, 0.7996], ["Se", "2a", 0.3591, 0.265, 0.2042]], "relaxed_in": "r²SCAN", "starting_structure": "a calculated one from the Open Quantum Materials Database"}, "ground_state": {"method": "r²SCAN", "program": "dft", "energy_above_hull_meV_per_atom": 90, "magnetic_order": "none"}, "notes_on_the_results": {"notes": ["The parameters are for atoms at rest. Velocities are for the γ ray of 77.3 keV. The splitting has the sign of eQVzz, for the ground level's tabulated quadrupole moment Q of +547 mb (Stone, IAEA, INDC(NDS)-0833, 2021). A site's number counts its element's sites in the structure's order.", "At Au1 the isomer shift comes out as +2.43 mm/s.", "At Au2 the isomer shift comes out as +1.52 mm/s.", "By Löwdin's projections in the DFT code, Au1's d orbitals hold 9.72 electrons, and dxy + dx²−y² − (dxz + dyz)/2 − dz² is +0.22, with z along the axis of Vzz; Au2's d orbitals hold 9.73 electrons, and dxy + dx²−y² − (dxz + dyz)/2 − dz² is +0.20, with z along the axis of Vzz. These counts move charge from anions to cations, so they compare only between sites with like neighbours, and to about 0.03 electron. A positive imbalance makes Vzz more positive, but uneven p orbitals, which aren't counted, often outweigh it.", "The isomer shift is against a source in Pt, from the density at the nucleus by a straight line that is fitted to the measured shifts of 12 sites. It misses those by nearly a fifth of their range, so the shift isn't given as a value.", "The remaining notes are on the crystal's structure and ground state.", "The crystal's relaxation moved far from the starting structure."]}, "run_times": {"this_property": ["r²SCAN single point with electric field gradients (16 atoms, 120 k-points): 83 s on 4 vCPUs (Intel Xeon).", "r²SCAN single point (16 atoms, 120 k-points): 29 s on 16 vCPUs (AMD EPYC).", "Together these used 13 vCPU-minutes."]}}